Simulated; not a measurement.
{"formula": "In4SbAs3", "space_group": "P-43m", "property": "surface energy and work function", "of": {"face": "(1 0 0)", "termination": "half a plane of As, with 2 In at 1.50 Å beneath it as cut"}, "method": {"name": "r²SCAN+rVV10 on a slab", "program": "dft", "known_error": "In our r²SCAN tests, work functions were 0.2 eV too low on average and up to 0.7 (37 faces of 16 crystals), and five elements' mean surface energies within 21% of measurement; compounds' are untested."}, "notes": ["The surface stress is rough: in our test on one face of a metal, it went from 0.8 to 1.9 N/m with the mesh and the thickness.", "The cut leaves half of one plane on each side, and a face that ends in a whole plane can have very different values.", "The cut breaks 10.4 In–As (2.65 Å) bonds per nm², for the two new faces together.", "The slab is bare and stoichiometric. A learned potential (PET-OMat) chose its cut and starting positions, from which r²SCAN+rVV10 relaxed it. A reconstruction may have been missed, and no other thickness was tried.", "The values leave out spin–orbit coupling."], "caution": "Some of these results are doubtful; see the notes after them.", "values": {"surface_energy_J_per_m2": 0.83, "work_function_eV": null, "tensile_surface_stress_averaged_over_directions_N_per_m": 0.9, "outer_atoms_move_out_from_slab_middle_A": {"As": 0.02}}, "structure": {"cell": {"a": 6.195}, "sites": [["In", "4e", 0.2582, 0.2582, 0.2582], ["Sb", "1a", 0, 0, 0], ["As", "3c", 0, 0.5, 0.5]], "relaxed_in": "r²SCAN+rVV10", "starting_structure": "an ordered model of a disordered alloy, made by putting other elements into a structure from the Materials Project or the Crystallography Open Database and relaxing it with the learned potential PET-OMat", "slab": {"atoms": 48, "thickness_A": 18.6, "surface_cell": {"a": 6.19, "b": 12.39, "gamma": 90.0}}}, "ground_state": {"method": "r²SCAN+rVV10", "program": "dft", "energy_above_hull_meV_per_atom": 18, "magnetic_order": "none"}, "notes_on_the_results": {"notes": ["The crystal has next to no gap, but the slab has one of 0.85 eV, and its Fermi level is taken at the middle of that. So its levels are unreliable, and aren't given as values.", "Relaxing forms new As–As bonds of 2.49 Å.", "It moves In atoms by up to 1.6 Å, so the values are of a face that has rearranged, and may no longer end as it was cut.", "Another cut of this face gives 0.78 J/m².", "The remaining notes are on the crystal's structure and ground state.", "The ground state's bands, in r²SCAN+rVV10, touch or overlap only slightly, and that functional can close a real gap."]}, "run_times": {"this_property": ["The learned potential PET-OMat, first guess at the structure, which DFT may not use (8 atoms): 10 s on 4 vCPUs (AMD EPYC).", "The learned potential PET-OMat, screening and relaxations of candidate slabs, 3 runs (at most 112 atoms): from 55 s (1 face) to 3.7 min (9 faces) on 16 vCPUs (Intel Xeon), summing to 5.8 min.", "r²SCAN+rVV10 relaxation in a fixed cell, 5 runs (cell with vacuum): from 49 s (24 atoms, 30 k-points, 4 steps) to 4.5 min (48 atoms, 18 k-points, 14 steps) on 16 vCPUs (AMD EPYC), summing to 13 min.", "r²SCAN+rVV10 single point, 7 runs: from 32 s (16 atoms, 495 k-points) to 2.6 min (48 atoms, 28 k-points, cell with vacuum) on 16 vCPUs (AMD EPYC), summing to 10 min.", "r²SCAN+rVV10 single point, 2 runs (8 atoms): 77 s (931 k-points) and 81 s (945 k-points) on 4 vCPUs (AMD EPYC).", "r²SCAN+rVV10 single point with band energies, 3 runs (cell with vacuum): from 72 s (24 atoms, 63 k-points, bands at 16 k-points) to 2.8 min (48 atoms, 45 k-points, bands at 14 k-points) on 16 vCPUs (AMD EPYC), summing to 6.7 min.", "Together these used 9.8 vCPU-hours.", "These runs were for 5 cuts of its faces together."]}}